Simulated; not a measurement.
{"formula": "Au5Ga2Bi2", "space_group": "P-1", "property": "relaxed structure and formation energy", "method": {"name": "r²SCAN", "program": "dft", "known_error": "On compounds other than oxides and halides in our tests, it missed measured formation enthalpies by 0.06 eV per atom and volumes by 1.6% on average. Its competing phases and elements may have used any of our builds. Put on one zero, their energies agreed within 0.13 meV per atom in nine of ten, but about one magnetic run in fifty ended in another state."}, "notes": ["DFT took every step of the relaxation. No distortion of lower symmetry was looked for, except any that an order of spins or orbitals brings, so the crystal may be unstable against one.", "The values with spin–orbit coupling rest on a further run, with no atom moved. All the others leave it out.", "The hull is built from a list of measured and predicted phases of these elements, in the same method. Most of those were relaxed by a learned potential and then loosely by DFT, which in a few left the potential's cell as it was.", "In our tests the cohesive energies of 22 transition metals missed by 0.4 eV per atom on average, and a compound carries its elements' errors in proportion.", "Without spin–orbit coupling, which lowers free atoms of Tl, Pb, Bi and Po, the cohesive energy is too high.", "The states at the Fermi level are averaged over about 0.1 eV.", "A label such as Au1 counts that element's sites, in the structure's order.", "The formation energy is relative to fcc Au, α-Ga and rhombohedral Bi.", "Our list of phases has no other structure of this formula, so none was compared."], "caution": "Some of these results are doubtful; see the notes after them.", "values": {"formation_energy_eV_per_atom": -0.029, "energy_above_hull_meV_per_atom": 80, "cohesive_energy_eV_per_atom": 3.07, "band_gap_eV": 0.0, "states_at_fermi_level_per_eV_per_atom": 0.36, "unenhanced_sommerfeld_coefficient_mJ_per_K2_per_mol_of_atoms": 0.84, "density_g_per_cm3": 12.22, "volume_Å3_per_atom": 23.28, "magnetic_order": "none", "formation_energy_with_spin_orbit_eV_per_atom": -0.026, "band_gap_with_spin_orbit_eV": 0.0, "states_at_fermi_level_with_spin_orbit_per_eV_per_atom": 0.42, "dimensions_of_bonding": 3, "is_polar": false, "nearest_neighbours_Å": {"Au–Ga": 2.52, "Au–Bi": 2.84}, "neighbours": {"Au1": "4 Ga (2 at 2.74 and 2 at 3.08 Å), 6 Au (2 at 2.85, 2 at 2.95 and 2 at 2.97 Å) and 2 Bi at 3.44 Å", "Au2": "3 Ga (1 at 2.52, 1 at 2.53 and 1 at 2.65 Å), 3 Au (1 at 2.82, 1 at 2.84 and 1 at 2.85 Å) and 1 Bi at 3.03 Å", "Au3": "2 Ga at 2.57 and 2.63 Å, 3 Bi (1 at 2.84, 1 at 2.85 and 1 at 2.89 Å) and 2 Au at 2.95 and 2.97 Å", "Ga": "7 Au (6 at 2.52 to 2.74 and 1 at 3.08 Å)", "Bi": "5 Au (4 at 2.84 to 3.03 and 1 at 3.44 Å) and 1 Ga at 3.41 Å"}, "shortest_distances_of_other_pairs_Å": {"Ga–Ga": 3.6, "Bi–Bi": 3.88}, "lowest_mixture_of_other_formulas": [{"formula": "Au3Ga2", "space_group": "Pnma", "share_of_atoms": 0.556, "formation_energy_eV_per_atom": -0.187, "structure_is_from": "Alexandria"}, {"formula": "AuBi", "space_group": "P6_3/mmc", "share_of_atoms": 0.444, "formation_energy_eV_per_atom": -0.012, "structure_is_from": "Alexandria"}], "energy_above_that_mixture_meV_per_atom": 80, "lower_form_from_a_second_start": {"space_group": "P-1", "cell": {"a": 4.582, "b": 7.02, "c": 6.94, "alpha": 71.97, "beta": 78.03, "gamma": 74.03}, "sites": [["Au", "1a", 0, 0, 0], ["Au", "2i", 0.2716, -0.1067, 0.6376], ["Au", "2i", 0.4626, 0.3059, 0.9818], ["Ga", "2i", 0.3709, 0.9296, 0.2613], ["Bi", "2i", -0.018, 0.4533, 0.2776]]}}, "structure": {"cell": {"a": 4.585, "b": 7.149, "c": 7.419, "alpha": 65.93, "beta": 75.51, "gamma": 72.56}, "sites": [["Au", "1a", 0, 0, 0], ["Au", "2i", 0.192, 0.0481, 0.5909], ["Au", "2i", 0.3881, 0.2924, 0.9312], ["Ga", "2i", 0.3661, 0.9595, 0.2601], ["Bi", "2i", 0.1549, 0.4645, 0.245]], "relaxed_in": "r²SCAN", "before_relaxation": {"source": "a calculated one from the Alexandria database", "space_group": "P-1", "cell": {"a": 4.79, "b": 7.234, "c": 7.329, "alpha": 63.01, "beta": 80.92, "gamma": 72.47}, "sites": [["Au", "1a", 0, 0, 0], ["Au", "2i", 0.2032, 0.0517, 0.589], ["Au", "2i", 0.4102, 0.2757, 0.9405], ["Ga", "2i", 0.3431, 0.9174, 0.2954], ["Bi", "2i", 0.1624, 0.4699, 0.219]]}}, "notes_on_the_results": {"notes": ["Started from a learned potential's guess instead, DFT relaxes the crystal into another form, with space group P-1 and 22.47 Å³ per atom, which is 24 meV per atom lower, and which the energy above the hull doesn't count.", "Neighbours in that form: Au1 has 4 Ga (2 at 2.58 and 2 at 3.15 Å) and 4 Au (2 at 2.78 and 2 at 2.79 Å). Au2 has 3 Ga (1 at 2.50, 1 at 2.62 and 1 at 2.89 Å), 4 Au at 2.79 to 3.20 Å and 2 Bi at 2.83 and 3.65 Å. Au3 has 2 Ga at 2.58 and 2.83 Å, 3 Au (1 at 2.78, 1 at 2.92 and 1 at 2.93 Å) and 3 Bi (1 at 2.83, 1 at 2.88 and 1 at 3.34 Å). Ga has 7 Au at 2.50 to 3.15 Å. Bi has 6 Au (3 at 2.83 to 2.88 and 3 at 3.34 to 3.74 Å), 1 Bi at 3.39 Å and 2 Ga at 3.64 and 3.71 Å [1 more Bi at 3.68 Å]. The shortest Ga–Ga distance is 3.49 Å.", "The other values and the later notes are of the crystal, and not of that form.", "No lower state came from starting with parallel or opposed spins."]}, "run_times": {"relaxation_and_ground_state": ["The learned potential PET-MAD, first guess at the structure, which DFT may not use (9 atoms): 12 s on 4 vCPUs (AMD EPYC).", "r²SCAN single point, 3 runs (9 atoms): from 17 s to 27 s (both of those: 45 k-points, spin-polarised) on 4 vCPUs (AMD EPYC), summing to 64 s.", "r²SCAN single point, 24 runs: from 5 s (9 atoms, 192 k-points, light settings) to 31 s (18 atoms, 96 k-points, spin-polarised, light settings) on 16 vCPUs, summing to 6.5 min.", "r²SCAN relaxation, 5 runs (9 atoms): from 7 s (200 k-points, 2 steps) to 65 s (462 k-points, 9 steps) on 16 vCPUs (AMD EPYC), summing to 2.8 min.", "r²SCAN single point with band energies (9 atoms, 252 k-points, bands at 589 k-points): 29 s on 16 vCPUs (AMD EPYC).", "r²SCAN single point with density of states (9 atoms, 96 k-points, 768-point k-mesh for the density of states): 16 s on 16 vCPUs (AMD EPYC).", "r²SCAN+SOC single point with density of states (9 atoms, 96 k-points, 768-point k-mesh for the density of states): 68 s on 16 vCPUs (AMD EPYC).", "Together these used 3.1 vCPU-hours."]}}